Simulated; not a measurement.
{"formula": "Ga4SnSb2Se", "space_group": "I-42m", "property": "point defect", "of": {"defect": "Mn on Ga's site"}, "method": {"name": "r²SCAN+rVV10 supercell at one k-point, searched from several starting structures in PBEsol, corrected for its size, and set against HSE06's band edges", "program": "VASP 6.6.1, with our DFT code for the band edges and the permittivity, and pydefect 0.10.1 for the correction", "known_error": "Twenty-nine levels of Ti to Cu, nearly all in tetrahedral semiconductors, were 0.2 eV from measured ones on average, but both in gaps of over 3.5 eV were 0.8 too high; formation energies were 0.5 eV off for Schottky and Frenkel pairs, nearly all in halides, and a like calculation of neutral oxygen vacancies was 0.8 eV off."}, "notes": ["Only the nearest neighbours are listed, so longer bonds may be left out.", "The remaining notes are on the crystal's structure and ground state.", "The ground state's two gaps alone don't show whether spin–orbit coupling has inverted the bands.", "With spin–orbit coupling a gap in r²SCAN+rVV10 is usually too narrow, unless the bands are inverted, so it needn't be nearer the real one than the gap without."], "caution": "Some of these results are doubtful; see the notes after them.", "structure": {"cell": {"a": 6.032, "c": 12.081}, "sites": [["Ga", "8i", 0.2473, 0.2473, 0.3778], ["Sn", "2a", 0, 0, 0], ["Sb", "4d", 0, 0.5, 0.25], ["Se", "2b", 0, 0, 0.5]], "relaxed_in": "r²SCAN+rVV10", "starting_structure": "a calculated one from the Alexandria database"}, "values": {"host_band_gap_eV": 0.67, "stable_charges": [0, -1], "further_charges_may_be_stable": true, "transition_levels": [{"charges": "0/-1", "above_valence_band_eV": 0.1, "below_conduction_band_eV": 0.57}], "formation_energy_with_fermi_level_at_valence_band_top_eV": {"0": 1.55, "-1": 1.66}, "formation_energy_with_fermi_level_in_mid_gap_eV": 1.32, "growth_for_these_energies": {"favours_the_defect": "most", "chemical_potentials_from_elements_at_0_K_eV": {"Mn": -0.73, "Ga": 0.0}, "in_equilibrium_with": ["the phases into which the crystal would decompose, in its place", "elemental Ga", "solid MnGa₄ from the Materials Project"]}, "unpaired_electrons": {"0": 4, "-1": 5}}, "ground_state": {"method": "r²SCAN+rVV10", "program": "our DFT code", "energy_above_hull_meV_per_atom": 47, "magnetic_order": "none"}, "notes_on_the_results": {"notes": ["Charges from +4 to −2 were calculated, in a supercell of 48 atoms whose images lie 11.3 Å apart. There, at one mean-value k-point, away from Γ, VASP relaxed 35 defect structures with PBEsol, and then, with r²SCAN+rVV10, the best at each charge that the defect held. A relaxation stops, often at its first step in the second functional, once it is predicted to gain under 4 meV more in the first or 8 meV in the second, and that gain is counted. One that runs out of steps may have up to 50 meV left. The size correction (after Kumagai and Oba) uses a static permittivity of 16.0 to 17.5 by axis, from our DFT code's perturbation theory with r²SCAN. That functional gives this crystal a direct gap of only 0.35 eV, so the permittivity is a rough one, from a coarse k-mesh that avoids the points of high symmetry.", "Aligned by the mean electrostatic potential, HSE06's valence-band top lies 0.12 eV below r²SCAN+rVV10's, and its conduction-band bottom 0.22 eV above r²SCAN+rVV10's, whose gap is 0.34 eV with the supercell's settings. These values leave out spin–orbit coupling, which narrows the ground state's gap by 0.12 eV. Unless it is said below, a deep level stays put while those edges move, so its depth changes by that edge's shift.", "At a charge of 0 the hole has a wide orbital made of the band's own states, so that hole's energy is counted from the valence-band top, and moves with it from r²SCAN to HSE06.", "At a charge of 0, with four unpaired electrons and 91% of the atoms' spin on one Mn, it has 1 Se at 2.47 Å, 2 Sb at 2.68 Å and 1 Sn at 2.72 Å, where Ga had 1 Se at 2.57 Å, 1 Sn at 2.61 Å and 2 Sb at 2.63 Å, and lies 0.3 Å off the site. At a charge of −1, with five unpaired electrons and 93% of the atoms' spin on one Mn, it has 1 Se at 2.49 Å, 2 Sb at 2.67 Å and 1 Sn at 2.69 Å, where Ga had 1 Se at 2.57 Å, 1 Sn at 2.61 Å and 2 Sb at 2.63 Å, and lies 0.3 Å off the site.", "These energies put the crystal 47 meV per atom above its competing phases of other formulas, so it is taken as level with them, which narrows the chemical potentials' range or fixes them.", "Where Mn has a partly filled d or f shell, its levels are less sure, since r²SCAN misplaces such a shell. At a charge of +1 the defect misses being stable only because an empty level with a wide orbital is taken to move with the valence-band top. If that level is really the defect's own, the defect may turn positive in the gap after all.", "With the Fermi level at the valence-band top, the formation energy is 5.78 eV at a charge of +4, 4.23 eV at +2 and 1.71 eV at +1. By these runs those charges are never stable, and in a larger cell the defect may not keep them.", "Elemental Mn is taken as antiferromagnetic, body-centred cubic δ-Mn. That came out below α-Mn, the real form at room temperature, in the collinear magnetic orders that we calculated.", "The remaining notes are on the crystal's structure and ground state.", "In r²SCAN+rVV10, a gap as narrow as this crystal's is often half the real one, or less."]}, "run_times": {"this_property": ["Our DFT code, r²SCAN single point, 2 runs (8 atoms): 7 s (75 k-points) and 12 s (200 k-points) on 4 vCPUs (AMD EPYC).", "Our DFT code, r²SCAN single point with band energies, 4 runs (8 atoms, 5×5×5 k-mesh): from 6 s (bands at 4 k-points) to 19 s (bands at 70 k-points) on 4 vCPUs, summing to 44 s.", "Our DFT code, HSE06 single point with band energies (8 atoms, 75 k-points, bands at 2 k-points): 41 s on 16 vCPUs (AMD EPYC).", "Our DFT code, r²SCAN DFPT permittivity and Born charges with their ground state (8 atoms, 75 k-points): 9.6 min on 4 vCPUs (AMD EPYC 9R45).", "Our DFT code, r²SCAN DFPT Γ-point phonons with their ground state (8 atoms, 75 k-points): 12 min on 16 vCPUs (AMD EPYC).", "pydefect, finite-size charge corrections, 36 runs: 2 to 3 s each on 4 vCPUs, summing to 78 s.", "Its runs, timed or not, include those on the perfect crystal, and any on an element, but not those behind its hull of competing phases."]}}